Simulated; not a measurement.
{"material": "amorphous Si₄₅B₃₂Al₂₃ oxide", "nominal_atomic_percent": {"Al": 8.44, "B": 11.74, "O": 63.3, "Si": 16.51}, "how_its_cells_were_made": "The learned potential PET-MAD-S 1.6 cooled 6 melts of about 99 atoms (starting temperature 3900 to 4500 K) at 110 to 120 K/ps, with its pressure corrected to DFT's, to 45% of their starting temperature, and then to 300 K in a few ps. VASP, in r²SCAN+rVV10 without spin, then relaxed each glass's atoms and volume at 0 K. Springs kept the hot anions from pairing. So fast a quench leaves more disorder than a real glass has, and the composition may really crystallise or unmix.", "cell": "Number 2 of 6. One cell's values scatter about the glass's.", "atoms_in_the_cell": {"Al": 9, "B": 11, "O": 62, "Si": 16}, "structure": {"method": "A learned potential's quench, last relaxed in r²SCAN+rVV10 by our DFT code.", "cubic_cell_side_angstrom": 10.998, "positions_angstrom": {"Al": [[3.83, 1.84, 9.2], [7.75, 0.5, 2.71], [9.65, 2.18, 5.85], [5.07, 6.31, 1.41], [7.14, 1.18, 8.11], [8.34, 7.0, 8.53], [7.09, 8.8, 4.06], [4.22, 5.38, 10.0], [10.34, 5.08, 10.19]], "B": [[5.89, 2.04, 4.37], [9.35, 3.95, 4.04], [10.57, 5.84, 1.86], [2.59, 4.8, 5.74], [7.43, 9.19, 1.18], [1.29, 2.28, 2.19], [9.6, 0.41, 9.3], [4.71, 3.52, 6.06], [1.21, 1.45, 4.7], [5.66, 2.09, 1.94], [4.36, 9.69, 4.83]], "O": [[2.45, 1.26, 5.13], [0.56, 5.39, 9.07], [5.56, 2.53, 5.59], [6.89, 7.84, 9.02], [4.78, 2.47, 0.98], [3.51, 1.69, 7.49], [3.45, 9.59, 3.81], [2.15, 4.87, 7.01], [5.56, 9.09, 4.75], [5.03, 6.88, 10.71], [1.81, 10.82, 7.27], [3.3, 3.33, 10.12], [3.4, 0.54, 10.2], [2.08, 9.29, 10.54], [10.83, 5.02, 0.87], [5.41, 2.55, 3.23], [8.09, 9.87, 5.01], [6.68, 5.8, 1.75], [8.44, 1.1, 6.45], [3.94, 5.0, 0.84], [8.57, 4.73, 3.23], [7.46, 3.05, 7.97], [5.77, 4.64, 9.62], [5.06, 4.08, 7.25], [10.26, 0.32, 10.49], [0.89, 1.97, 3.5], [9.33, 0.62, 2.1], [6.7, 1.32, 1.64], [4.54, 7.53, 2.48], [9.88, 3.36, 7.05], [0.52, 1.82, 1.18], [2.37, 3.07, 1.88], [3.08, 6.18, 9.02], [1.21, 7.36, 7.47], [2.07, 8.26, 1.99], [10.37, 0.26, 8.14], [4.04, 10.43, 5.94], [3.96, 9.87, 1.22], [6.78, 0.92, 4.34], [6.37, 8.84, 0.48], [3.66, 4.02, 5.35], [0.12, 1.07, 5.64], [10.53, 4.4, 4.57], [0.45, 10.23, 1.5], [9.26, 6.63, 1.72], [9.18, 6.63, 10.15], [7.31, 9.73, 2.46], [8.68, 8.96, 0.66], [0.27, 6.2, 2.92], [5.62, 2.01, 8.95], [9.33, 3.83, 9.62], [8.26, 5.44, 7.79], [8.97, 2.69, 4.33], [9.54, 7.87, 7.67], [7.67, 7.22, 3.77], [6.38, 0.02, 7.02], [4.63, 9.27, 9.67], [8.27, 0.6, 9.25], [10.96, 9.41, 6.21], [10.71, 6.93, 5.4], [1.93, 5.46, 4.74], [0.06, 7.89, 0.35]], "Si": [[9.5, 7.63, 0.38], [1.74, 5.97, 8.17], [3.56, 8.8, 2.39], [10.54, 0.51, 1.07], [5.97, 3.56, 8.49], [0.38, 5.79, 4.48], [7.37, 0.08, 5.77], [3.54, 10.02, 10.63], [3.5, 3.4, 0.76], [8.86, 3.99, 8.1], [10.84, 7.86, 6.74], [5.77, 8.2, 10.08], [7.91, 6.08, 2.7], [3.04, 0.55, 6.5], [1.18, 8.96, 0.84], [0.27, 10.82, 6.9]]}}, "density": {"method": "The volume that VASP's r²SCAN+rVV10 gave after the learned potential's quench.", "known_error": "It was 4% from the measured density (root mean square) in 45 oxide glasses and dense films.", "g_per_cm3": 2.25}, "thermal_conductivity": {"method": "Calculated by the harmonic theory of Allen and Feldman, in r²SCAN+rVV10 without spin, by our plane-wave PAW DFT code. That relaxed the cell's atoms again at its volume, to 0.003 eV/Å, and found its force constants by perturbation theory, at 500 eV and Γ. They were interpolated to 4×4×4 wavevectors, with the long-ranged forces of the Born charges. A mode's diffusivity sums its couplings to the others by the heat flux, and we gave that sum's delta function a Gaussian's standard deviation of 1.7 meV, which is four spacings of the lower half of the modes. The modes have Bose–Einstein statistics, and the structure is frozen at every temperature. Anharmonicity, the long free paths of sound waves, any electrons' heat and a film's interfaces are left out.", "known_error": "It usually reads low, and it failed its check on films. For about 55 bulk oxide glasses at room temperature, it gave a median 0.8 of the measured value, and 0.65 to 1.1 for eight in ten. About a quarter of those were measured as diffusivities, which we multiplied by our own heat capacities. For 19 oxide and nitride films the median was 0.8 too, but that range was 0.5 to 1.6, and it predicted the changes between one laboratory's films no better than assuming none. In–Zn and In–Ga–Zn oxides read 0.45 to 0.75, and no oxide of Hf or Zr could be checked. Other temperatures are nearly unchecked, and the cold values can be much lower still, as Si₃N₄'s was at 100 K.", "at_300_k_w_per_m_k": 0.798, "along_x_y_and_z_at_300_k_w_per_m_k": [0.854, 0.709, 0.83], "by_temperature_w_per_m_k": {"100 K": 0.397, "150 K": 0.549, "200 K": 0.657, "250 K": 0.737, "300 K": 0.798, "400 K": 0.882, "500 K": 0.935, "600 K": 0.971}}, "dielectric_response": {"method": "Perturbation theory in r²SCAN+rVV10 by our DFT code, on a shifted 2×2×2 mesh, with the ions' part from the harmonic modes at Γ. One soft mode can dominate that part in a cell.", "known_error": "These weren't themselves checked against measurements. In 356 oxide cells both constants were a median 2% above those of a method in VASP, whose static constant erred by about 25% against measured oxides. That one was 1.6 to 1.8 times too high for five of nine films with much La or Zr, and only 0.4 to 0.6 of the four highest measured constants, those of Nb₂O₅, SrTa₂O₆, LaLuO₃ and a bismuth borate.", "electronic_dielectric_constant": 2.25, "static_dielectric_constant": 4.36, "mean_born_charges_e": {"Al": 2.71, "B": 2.28, "O": -1.61, "Si": 3.16}}, "run_times": ["r²SCAN+rVV10 relaxation, perturbation theory with a field and Allen–Feldman sums in our DFT code (98 atoms): 402 s on 16 vCPUs (AMD EPYC)."]}